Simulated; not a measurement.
{"step": "Ru(cymene)(chd)* → Ru(cymene)* + chd*", "covered_by": "O*, 8 in the cell, or 5.0 a nm²", "abbreviations": {"cymene": "p-cymene, C10H14", "chd": "1,3-cyclohexadiene, C6H8"}, "face": "Ru(0001)", "about": "Part of a network of reactions for the thermal atomic layer deposition of Ru on itself. The slab was cut from the crystal at rev-vdW-DF2's lattice (a = 2.711, c = 4.276 Å), and is 6.4 Å thick, with its lowest 50% of atoms held. In rev-vdW-DF2's tests of this slab with Cl, CO and an adatom, a finer k-mesh than the energies' moved an energy of adsorption by up to 0.01 eV (0.5%), a wider cell (where the site was the same) by 0.01 eV (0.6%), and more held layers by 0.07 eV (3.3%), where the percentages are of those energies' mean size.", "method": "Plane-wave PAW DFT in our DFT code. rev-vdW-DF2 made the structures and vibrations, from starts that learned potentials proposed, and r²SCAN+rVV10, optB88-vdW and RPBE are single points on those structures. optB88-vdW is close kin to rev-vdW-DF2, so their agreement shows little. RPBE has no dispersion, so it binds large fragments too weakly, to the slab and to each other. A star marks what is adsorbed. Energies are electronic, with no zero-point energy unless they say so. PET-MAD ran with D3 dispersion. The slab is Ru100, with its lowest 50 atoms held, in a cell of 1.59 nm² by 27.5 Å, with a dipole correction. Its k-mesh is 2×2 shifted for structures and 3×3 shifted for energies, which are extrapolated from a Gaussian smearing of 0.2 eV. Each energy had a search for lower electronic states. rev-vdW-DF2's also tested for a magnet, and the other methods have spin only where it found one. In a bond or a structure the slab's atoms are marked (s) and the layer's (l), and z is from the slab's highest atom under the layer alone. Atoms count as bonded within 1.22 times the sum of their covalent radii plus 0.1 Å, and hollows of different stacking aren't told apart. Wavenumbers are with the slab held still, so by the reduced mass the stretch of a bond to one of its atoms is too low, by up to about half where that atom is much the lighter. The layer is held still too, so the stretch of a heavy atom's bond to one of its light atoms can be several times too low. The layer's copies are spectators, and whatever the equation names is added to them. Every structure has that same count, which stay whole on the slab but are arranged anew, and its energy is taken against the layer alone, as its own search arranged it, which needn't be the lowest way. What is added can squeeze the spectators into the rest of a small cell, which can cost more than on a wide face at this coverage. Only a metal atom that is added, bare or in a complex, may bond to spectators, and not if one of its ligands is their like. Any other bond to one counts as another species, and so as another step. Whether such a layer would form, or last at a process's temperature, isn't tested here. Each reactant and product is at its lowest found, in a cell of its own with the whole layer. But Ru(cymene)(chd)* was sought by landing the free molecule, so a lower form may lie behind a barrier. A path may pass through such a form, and the values still count from the given one.", "the_layer_alone_in_rev-vdW-DF2": {"copies_by_their_bonds": {"O to 3 Ru": 8}}, "search": "The learned potential PET-MAD began 64 scans, tried tops in 64 further arrangements of the spectators, and refined the lowest. DFT tried 1 of its lowest paths, and a lower one may exist. Moves between sites, of the spectators too, are taken to be faster than the step.", "known_errors": ["Against 15 barriers of small molecules on Ru, Rh, Ir and NiAl, derived from measurements (three are those of functionals that match molecular beams, one of them RPBE), the mean absolute error was 0.41 eV (46% of the mean size) in rev-vdW-DF2, 0.50 (55%) in r²SCAN+rVV10, 0.35 (39%) in optB88-vdW and 0.16 (18%) in RPBE. On average rev-vdW-DF2 put the 7 from the gas 0.56 eV (77%) too low, the 5 splittings on the surface 0.29 eV (31%) too low and the 3 recombinations 0.28 eV (22%) too high. In rev-vdW-DF2, 29 differences between them of over 0.2 eV (0.87 on average) were 58% off, and 86% had the right sign. So rev-vdW-DF2 missed our pass mark (0.2 eV and 25%, with differences under 50% off and 85% right in sign). RPBE met it. Trends between faces are barely tested. No measured case had a halogen, a precursor or a large ligand, or was on Mo or a silicide.", "In all 26 whole reactions that were checked against tabulated enthalpies (of metal halides, carbonyls and RuO₄), all four methods put the way from the gaseous precursor to the film too far uphill, by a mean 1.6 to 1.9 eV a molecule (47% to 57% of the mean size). Their spread doesn't show this error, and how it's shared among the steps is unknown.", "That check is of clean faces. Among spectators only two values were checked, water's binding among O on Ru and CO's barrier to burning among O on Rh (with 0.44 of a layer, against the measured 0.5), and the mean absolute error was 0.18 eV (20% of the mean size) in rev-vdW-DF2, 0.33 (37%) in r²SCAN+rVV10, 0.18 (21%) in optB88-vdW and 0.27 (30%) in RPBE. These are too few for a pass.", "A lower arrangement may exist. A fragment that is no step's reactant has seldom had such a start.", "Of 161 random states and tops on covered faces, a search twice as long from another seed found one lower by over 0.1 eV for 29 (18%), by 1.12 eV at most, and only a higher one for 25. It found one for 1 of the 2 that had none.", "In 14 random cases with no spin in the narrower cells, VASP's r²SCAN+rVV10 gave the saddles' heights over their two ends within 0.008 eV of this program's on average (1.0% of their mean size), and 0.04 eV at worst."], "outcome": "On the lowest proposed path DFT couldn't converge this step's saddle, so the barrier is only an estimate, which may be too high or too low. The top is no stationary point: DFT relaxed it with its reacting coordinates held where PET-MAD's path was highest, and with springs on any other bond within the adsorbate that was about to part. Its distances from the slab were held too, as a first relaxation slid away from that point or was otherwise unsound. ", "in_rev-vdW-DF2": {"apart": {"Ru(cymene)(chd)*": "C to 1 Ru; H to 1 Ru"}, "at_the_top": {"bonds_to_the_slab_Å": {"Ru1–Ru(s)": [2.8], "C26–Ru(s)": [2.15, 2.35], "C28–Ru(s)": [2.17], "C38–Ru(s)": [2.28]}, "own_bonds_Å": {"Ru1–C6": 2.28, "C2–C6": 1.5, "Ru1–C7": 2.25, "Ru1–C9": 2.25, "Ru1–C11": 2.24, "C11–C12": 1.52, "C12–C14": 1.53, "C12–C18": 1.54, "Ru1–C22": 2.31, "C11–C22": 1.43, "Ru1–C24": 2.32, "C6–C24": 1.43, "C22–C24": 1.41, "Ru1–C26": 2.39, "Ru1–H27": 1.84, "C26–H27": 1.26, "Ru1–C28": 2.09, "C26–C28": 1.47, "Ru1–H29": 1.93, "C28–H29": 1.18, "C28–C30": 1.41, "C30–C32": 1.48, "C32–C35": 1.54, "C26–C38": 1.46, "C35–C38": 1.53}, "bader_charge_e": 0.36, "bader_charges_e": {"Ru1": 0.51, "C2": 0.04, "C6": -0.06, "C7": -0.09, "C9": -0.09, "C11": -0.07, "C12": 0.08, "C14": 0.02, "C18": 0.03, "C22": -0.08, "C24": -0.07, "C26": -0.25, "C28": -0.27, "C30": -0.02, "C32": 0.04, "C35": 0.06, "C38": -0.09}, "work_function_eV": {"the_layer_alone": 5.69, "with_it": 3.9}, "wavenumbers_cm-1": "28i 27 35 46 52 78 87 104 113 121 134 150 159 169 198 209 221 223 235 253 269 291 316 328 347 375 382 407 432 493 497 523 533 569 611 626 629 653 673 749 783 786 816 832 850 857 861 877 905 910 917 931 944 944 966 968 981 1007 1011 1040 1077 1092 1103 1131 1140 1144 1151 1189 1196 1201 1204 1256 1264 1284 1297 1311 1316 1345 1348 1361 1362 1366 1373 1386 1411 1419 1423 1428 1429 1439 1450 1454 1458 1468 1522 1610 2070 2870 2886 2914 2923 2934 2935 2939 2980 2997 2999 3003 3014 3016 3026 3062 3068 3075 3076 3097 3114", "to_the_nearest_spectators_Å": ["H10–O(l) 2.05", "H39–O(l) 2.07", "H8–O(l) 2.44"]}}, "notes": ["The clean face's top is no saddle.", "The two faces' tops are bound in unlike ways, so their difference includes a change of path.", "In RPBE the reactant lies above the free molecule at this structure, so barriers and rates from that state mean little there."], "doubts": ["The barrier to getting through the layer from the gas has no estimate here, and may be what limits this step."], "run_times": ["a search for a fragment's layers with the learned potential PET-MAD (137 atoms): 3,325 s on 16 vCPUs (AMD EPYC).", "anneals by molecular dynamics, and relaxations with a learned potential, and not DFT (108 atoms): 91 s on one shared H100.", "relaxations with a learned potential, and not DFT (108 atoms): 1 s on one shared H100.", "rev-vdW-DF2 relaxation of a slab in our DFT code, 4 runs (108 atoms): 76 to 169 s each on 16 vCPUs (AMD EPYC).", "rev-vdW-DF2 single point on a slab in our DFT code, with a search for lower electronic states, 3 runs (108 atoms): 48 to 780 s each on 16 vCPUs (AMD EPYC).", "a search for a fragment's poses with the learned potential PET-MAD (139 atoms): 688 s on 16 vCPUs (AMD EPYC).", "a search for a step's saddles with the learned potential PET-MAD, 2 runs (139 to 147 atoms): 6,311 to 8,136 s each on 16 vCPUs (AMD EPYC).", "a search for a fragment's poses among spectators with the learned potential PET-MAD (147 atoms): 598 s on 16 vCPUs (Intel Xeon).", "rev-vdW-DF2 search for a saddle and its ends in our DFT code, with the learned potential PET-MAD choosing the steps (147 atoms): 21,718 s on 16 vCPUs (Intel Xeon).", "r²SCAN+rVV10 single point on a slab in our DFT code, with a search for lower electronic states, 2 runs (108 to 147 atoms): 284 to 444 s each on 16 vCPUs (AMD EPYC).", "optB88-vdW single point on a slab in our DFT code, with a search for lower electronic states, 2 runs (108 to 147 atoms): 93 to 200 s each on 16 vCPUs (AMD EPYC, Intel Xeon).", "RPBE single point on a slab in our DFT code, with a search for lower electronic states, 2 runs (108 to 147 atoms): 75 to 107 s each on 16 vCPUs (AMD EPYC).", "rev-vdW-DF2 relaxation of a held top in our DFT code, with the learned potential PET-MAD choosing the steps (147 atoms): 177 s on 16 vCPUs (AMD EPYC).", "a run of our DFT code that needed more memory (147 atoms): 717 s on 16 vCPUs (AMD EPYC).", "rev-vdW-DF2 single point on a slab in our DFT code, with a search for lower electronic states (147 atoms): 1,156 s on 32 vCPUs (AMD EPYC).", "rev-vdW-DF2 force constants of an adsorbate by finite differences in our DFT code, 7 runs (147 atoms): 1,093 to 4,980 s each on 16 vCPUs (AMD EPYC, Intel Xeon)."]}